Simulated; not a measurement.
{"formula": "InSnO2F", "space_group": "P4mm", "property": "second-order optical susceptibility", "method": {"name": "r²SCAN perturbation theory to third order, for the electrons at low frequency with the ions held, on the structure from r²SCAN+rVV10", "program": "The DFT code, with our own scripts for the figures over directions", "known_error": "In our tests on 17 crystals with gaps over 1.5 eV in r²SCAN, a main entry was typically 15% from the one measured with infrared light and at worst 3 times it, in NaNO₂, and small entries were far rougher."}, "notes": ["The response has local fields but no excitons, and keeps r²SCAN's own gap, which is about 2.2 eV on its k-mesh, though a mesh can miss the band edges.", "d is half of χ⁽²⁾, in Voigt's notation with x, y and z along a, b and c. Symmetry, and Kleinman's at low frequency, gives the entries that aren't listed, and all change sign in the inverted crystal.", "A powder's d is Kurtz and Perry's root mean square over orientations, which ignores phase matching. The largest d is a size, without its sign.", "Where a cation has a lone pair, as Pb, Bi and Sn can, r²SCAN can greatly overstate the polar distortion, as it did in PbTiO₃ and Sn₂P₂S₆.", "The values leave out spin–orbit coupling.", "The remaining notes are on the crystal's structure and ground state.", "The gap of an oxide of Zn, Cd, In or tetravalent Sn in r²SCAN+rVV10 is often half the real one."], "values": {"powder_d_pm_per_V": 5.5, "largest_d_with_pump_and_harmonic_polarised_alike_pm_per_V": 12.6, "light_polarised_for_that_d": "along c", "d_pm_per_V": {"d33": -12.6, "d31": -0.45}, "refractive_indices_for_light_polarised": {"across c": 2.146, "along c": 2.064}, "miller_ratio_pm_per_V": 0.129}, "structure": {"cell": {"a": 3.966, "c": 4.829}, "sites": [["In", "1a", 0, 0, 0], ["Sn", "1b", 0.5, 0.5, 0.3931], ["O", "2c", 0.5, 0, 0.1491], ["F", "1a", 0, 0, 0.5771]], "relaxed_in": "r²SCAN+rVV10", "starting_structure": "a calculated one from the Open Quantum Materials Database"}, "ground_state": {"method": "r²SCAN+rVV10", "program": "dft", "energy_above_hull_meV_per_atom": 100, "magnetic_order": "none"}, "notes_on_the_results": {"notes": ["Miller's ratio is the powder's d over the cube of the mean linear susceptibility. The run bounds its own numerical error at 0.01 pm/V in an entry of d."]}, "run_times": {"this_property": ["r²SCAN DFPT Raman tensors and χ⁽²⁾ with their ground state (5 atoms, 180 k-points, 448-point k-mesh for the density and further k-points of its own for the field's response): 19 s on 16 vCPUs (AMD EPYC)."]}}